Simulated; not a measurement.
{"formula": "NaCrVSe4", "space_group": "Pm", "property": "electric field gradients and quadrupole couplings", "method": {"name": "r²SCAN", "program": "dft", "known_error": "In our tests on 74 crystals, none a known magnet or with a U, 83 quadrupole couplings lay typically 10% from the measured ones, but small ones can be far off, and in four salts with nearly degenerate d orbitals Fe's Mössbauer splittings were mostly 1.6 to 3 times too large."}, "notes": ["The gradients are for atoms at rest. Vzz is the tensor's principal value of largest size. A coupling is the size of eQVzz/h, for the isotope's tabulated quadrupole moment Q (Stone, IAEA, INDC(NDS)-0833, 2021). A site's number counts its element's sites in the structure's order.", "The gradients are those of the magnetic state, whose order, uneven filling of the orbitals or slight distortion can give a site a gradient or an asymmetry that the structure's symmetry forbids. Where it makes a site's atoms differ, the largest is given. An NQR line leaves out the hyperfine field of that order, which would split it.", "The remaining notes are on the crystal's structure and ground state.", "r²SCAN can choose the wrong magnetic order, or give one to a crystal that really has none."], "caution": "Some of these results are doubtful; see the notes after them.", "values": {"sites": {"Na": {"Vzz_1e21_V_per_m2": -0.68, "asymmetry": 0.1, "Vzz_axis": "at 20° to its shortest bond (to Se)", "isotope": "23Na", "quadrupole_coupling_size_MHz": 1.71, "highest_NQR_line_MHz": 0.856}, "Cr": {"Vzz_1e21_V_per_m2": -0.7, "asymmetry": 0.67, "isotope": "53Cr", "quadrupole_coupling_size_MHz": 2.53, "highest_NQR_line_MHz": 1.36}, "V": {"Vzz_1e21_V_per_m2": 3.86, "asymmetry": 0.36, "isotope": "51V", "quadrupole_coupling_size_MHz": 4.85, "highest_NQR_line_MHz": 1.02}, "Se1": {"Vzz_1e21_V_per_m2": -5.82, "asymmetry": 0.71}, "Se2": {"Vzz_1e21_V_per_m2": -9.54, "asymmetry": 0.85}, "Se3": {"Vzz_1e21_V_per_m2": -7.6, "asymmetry": 0.09}, "Se4": {"Vzz_1e21_V_per_m2": -6.75, "asymmetry": 0.45}}}, "structure": {"cell": {"a": 6.148, "b": 3.633, "c": 7.675, "beta": 110.05}, "sites": [["Na", "1a", 0, 0, 0], ["Cr", "1a", 0.1531, 0, 0.4937], ["V", "1b", 0.7022, 0.5, 0.4952], ["Se", "1a", 0.58, 0, 0.6748], ["Se", "1a", 0.7381, 0, 0.2785], ["Se", "1b", 0.0973, 0.5, 0.7093], ["Se", "1b", 0.2524, 0.5, 0.3065]], "relaxed_in": "r²SCAN", "starting_structure": "a calculated one, made by putting other elements into a structure from the Materials Project or the Crystallography Open Database and relaxing it with the learned potential PET-OMat"}, "ground_state": {"method": "r²SCAN", "program": "dft", "energy_above_hull_meV_per_atom": 32, "magnetic_order": "ferromagnetic", "kind_of_order_is_decided_in_this_method": false}, "notes_on_the_results": {"notes": ["Where the asymmetry is near 1, Vzz's sign and axis say little.", "The remaining notes are on the crystal's structure and ground state.", "The magnetic order is undecided, since the lowest states are too close to rank with confidence.", "Calculated moments can open a gap as narrow as this crystal's in one that is really a metal, as r²SCAN's do in TaSe₂, though a real gap may also be wider."]}, "run_times": {"this_property": ["r²SCAN single point with electric field gradients, 2 runs (7 atoms, spin-polarised): 3.5 min (1,134 k-points) and 7.4 min (2,464 k-points) on 16 vCPUs (Intel Xeon)."]}}